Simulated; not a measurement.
{"formula": "TlYIn2Cl6", "space_group": "P2_1/c", "property": "orbital make-up of the electronic states", "method": {"name": "r²SCAN+rVV10, with Löwdin's projections of the states", "program": "our DFT code", "known_error": "In our tests on 61 crystals, our DFT code and VASP agreed within 0.05 eV on a centre and 1 point on a share nine times in ten, but another choice of orbitals often changes a share by 10 to 60% of itself, and typically moves a centre by 0.1 eV, or by 0.3 for an early metal's d and 0.7 for a metal's p."}, "notes": ["Our DFT code projects the states on free atoms' orbitals, made orthogonal by Löwdin's method, and our own script averages over energy, so counts and shares are approximate.", "A shell's centre is the mean energy of the middle 80% of its filled states, over all its element's atoms, and its marks are the means around their 10% and 90% points. Its count includes its share of the bonds, so a formally empty shell has one too.", "Energies are from the valence-band top, and states are counted down to −17 eV. A shell may have gaps between its marks, so its centre is a mean and needn't be a level. Weight in a distant band can pull a mark far out, and the centre too.", "The shares of the highest filled and the lowest empty state are means over any states that are degenerate with them. Those within 0.3 eV can differ, since a flatter band nearby can outweigh that state.", "The rest of the states lies in shells that aren't named, such as most elements' outer s, or in no orbital, as between the atoms. Most metals' empty p shells aren't projected on, so their neighbours' counts and shares take in part of that weight.", "The d shell of Y is wide enough to take in part of the neighbours' states, so its weight in the filled states can be too high.", "These states are calculated without spin–orbit coupling, which would split In 5p and Tl 6p.", "The remaining notes are on the crystal's structure and ground state.", "The gap of a halide in r²SCAN+rVV10 is typically 25 to 35% too narrow, by our tests.", "With spin–orbit coupling a gap in r²SCAN+rVV10 is usually too narrow, so it needn't be nearer the real one than the gap without."], "values": {"filled_shells": {"Tl 6s": {"electrons_per_atom": 1.9, "centre_eV": -3.76, "lower_mark_eV": -5.1, "upper_mark_eV": -1.2}, "Tl 6p": {"electrons_per_atom": 0.7, "centre_eV": null, "lower_mark_eV": null, "upper_mark_eV": -1.7}, "Y 4d": {"electrons_per_atom": 1.6, "centre_eV": null, "lower_mark_eV": null, "upper_mark_eV": -1.9}, "In 5s": {"electrons_per_atom": 1.9, "centre_eV": -1.88, "lower_mark_eV": -4.6, "upper_mark_eV": -0.1}, "In 5p": {"electrons_per_atom": 0.8, "centre_eV": null, "lower_mark_eV": null, "upper_mark_eV": -1.5}, "Cl 3p": {"electrons_per_atom": 5.4, "centre_eV": -2.67, "lower_mark_eV": -4.0, "upper_mark_eV": -1.5}}, "shares_within_0.3_eV_of_the_valence_band_top_percent": {"In 5s": 54, "Cl 3p": 38, "In 5p": 3, "Y 4d": 2, "Tl 6p": 1, "Tl 6s": 1, "the rest": 2}, "shares_within_0.3_eV_of_the_conduction_band_bottom_percent": {"In 5p": 37, "Tl 6p": 36, "Y 4d": 8, "Cl 3p": 7, "In 5s": 4, "the rest": 9}, "shares_of_the_highest_filled_state_percent": {"In 5s": 55, "Cl 3p": 37, "In 5p": 4, "Tl 6s": 2, "Y 4d": 2, "the rest": 1}, "shares_of_the_lowest_empty_state_percent": {"In 5p": 43, "Tl 6p": 31, "Y 4d": 7, "Cl 3p": 5, "In 5s": 4, "the rest": 9}}, "structure": {"cell": {"a": 6.963, "b": 8.447, "c": 11.717, "beta": 119.05}, "sites": [["Tl", "2a", 0, 0, 0], ["Y", "2d", 0.5, 0, 0.5], ["In", "4e", 0.1961, 0.0798, 0.7405], ["Cl", "4e", 0.1429, 0.151, 0.4656], ["Cl", "4e", 0.2677, 0.7391, 0.4137], ["Cl", "4e", 0.4225, 0.0788, 0.2635]], "relaxed_in": "r²SCAN+rVV10", "starting_structure": "a calculated one from the Alexandria database"}, "ground_state": {"method": "r²SCAN+rVV10", "program": "our DFT code", "energy_above_hull_meV_per_atom": 37, "magnetic_order": "none"}, "notes_on_the_results": {"notes": ["Part of Tl 6p lies far down, among the s bands, which pull its lower mark down to −14.9 eV, and can pull its centre too, which comes out at −5.03 eV, so neither is given as a value.", "Part of Y 4d lies far down, among the s bands, which pull its lower mark down to −14.8 eV, and can pull its centre too, which comes out at −4.68 eV, so neither is given as a value.", "Part of In 5p lies far down, among the s bands, which pull its lower mark down to −14.9 eV, and can pull its centre too, which comes out at −5.07 eV, so neither is given as a value."]}, "run_times": {"this_property": ["Our DFT code, r²SCAN+rVV10 single point with density of states (20 atoms, 36 k-points, 336-point k-mesh for the density of states): 93 s on 16 vCPUs (Intel Xeon)."]}}